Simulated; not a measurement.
{"step": "BO* → B* + O*", "face": "C54-TiSi₂(111)", "about": "Part of a survey of atoms and small clusters of C, B, Si and P, some with N or O, which a precursor or co-reactant might leave in the thermal atomic layer deposition of TiSi2 on itself. The slab was cut from the crystal at rev-vdW-DF2's lattice (a = 4.805, b = 8.267, c = 8.541 Å), and is 6.9 Å thick, with its lowest 42% of atoms held and Si outermost. In rev-vdW-DF2 it had the lowest surface energy of 26 endings of 9 low-index faces that aren't polar, each in its smallest cell, at chemical potentials midway between those of the film's equilibria with its two neighbouring solids. In rev-vdW-DF2's tests of this slab with Cl, CO and an adatom, a finer k-mesh than the energies' moved an energy of adsorption by up to 0.01 eV (1.1%), a wider cell (where the site was the same) by 0.006 eV (0.5%), and more held layers by 0.04 eV (3.5%), where the percentages are of those energies' mean size. The film is taken to be this form of the crystal, though it may grow in another, or be amorphous.", "method": "Plane-wave PAW DFT in our DFT code. rev-vdW-DF2 made the structures and vibrations, from starts that learned potentials proposed, and r²SCAN+rVV10, optB88-vdW and RPBE are single points on those structures. optB88-vdW is close kin to rev-vdW-DF2, so their agreement shows little, and RPBE has no dispersion, so it binds large fragments too weakly. A star marks what is adsorbed. Each fragment is alone in its cell on a clean face, where a film that grows is crowded and rough. Energies are electronic, with no zero-point energy unless they say so. The slab is Ti24Si48, with its lowest 30 atoms held, in a cell of 1.36 nm² by 22.5 Å, with a dipole correction. Its k-mesh is 2×2 shifted for structures and 3×3 for energies, which are extrapolated from a Gaussian smearing of 0.2 eV. Each energy had a search for lower electronic states. rev-vdW-DF2's also tested for a magnet, and the other methods have spin only where it found one. Wavenumbers are with the slab held still, so by the reduced mass the stretch of a bond to one of its atoms is too low, by up to about half where that atom is much the lighter. Reactants and products are each at their lowest found, and apart, from runs that aren't among those timed here. Atoms count as bonded within 1.22 times the sum of their covalent radii plus 0.1 Å, and hollows of different stacking aren't told apart.", "search": "The learned potential PET-MAD began 18 scans and 40 guesses with the bonds half made, and refined the lowest, which it also tried at 24 other places. Another learned potential climbed from 32 copies of the lowest tops. DFT tried 4 of the lowest paths, and a lower one may exist. Moves between sites and conformers are taken to be faster than the step. One calculator jumped between all these structures, which is the likely cause of any warning on its trajectory's energy.", "known_errors": ["Against 15 barriers of small molecules on Ru, Rh, Ir and NiAl, derived from measurements (three are those of functionals that match molecular beams, one of them RPBE), the mean absolute error was 0.41 eV (46% of the mean size) in rev-vdW-DF2, 0.50 (55%) in r²SCAN+rVV10, 0.35 (39%) in optB88-vdW and 0.16 (18%) in RPBE. On average rev-vdW-DF2 put the 7 from the gas 0.56 eV (77%) too low, the 5 splittings on the surface 0.29 eV (31%) too low and the 3 recombinations 0.28 eV (22%) too high. In rev-vdW-DF2, 29 differences between them of over 0.2 eV (0.87 on average) were 58% off, and 86% had the right sign. So rev-vdW-DF2 missed our pass mark (0.2 eV and 25%, with differences under 50% off and 85% right in sign). RPBE met it. Trends between faces are barely tested. No measured case had a halogen, a precursor or a large ligand, or was on Mo or a silicide.", "No measured case had B, Si, P, a bare cluster or a C–C scission, and the error in an energy of formation grows with each atom.", "A random 162 steps were searched again on PET-MAD alone, about three times as hard and from another seed. In rev-vdW-DF2 its top was over 0.1 eV lower (about 14% of a typical barrier) in 24, and that much higher in 11. Only 10 of the lower ones were converged saddles that lead to the products, and those were at most 0.5 eV lower.", "As a test of the program alone, VASP made r²SCAN+rVV10 single points on the same structures for 1099 steps of smaller fragments without spin. Its barriers differed from our DFT code's by a mean 0.004 eV (0.6% of their mean size), and by at most 0.03."], "outcome": "The top is a saddle that was converged on DFT's forces, with a negative curvature along its mode. DFT relaxations from its two sides gave the structures before and after it. Those could stop at 0.05 eV/Å, so either may be a shelf and no true minimum.", "top_above_the_reactants_eV": {"rev-vdW-DF2": 0.98, "r²SCAN+rVV10": 1.07, "optB88-vdW": 0.99, "RPBE": 1.37, "range": "0.39 eV, 35% of their mean size (0.09 eV without RPBE)"}, "reaction_energy_eV": {"rev-vdW-DF2": -0.36, "r²SCAN+rVV10": -0.44, "optB88-vdW": -0.36, "RPBE": -0.09, "range": "0.35 eV, 112% of their mean size (0.08 eV without RPBE)", "signs": "agree"}, "rates": {"about": "By transition-state theory, at kT/h over the highest in free energy of the top and the two sides, with no tunnelling, diffusion or count of equivalent paths. Where two fragments meet, a constant is per site, and is to be multiplied by both coverages. The adsorbate's atoms vibrate harmonically on a rigid slab, with imaginary modes and those under 50 cm⁻¹ raised to that, which understates the entropy of what is loosely bound.", "°C": [200, 300, 400], "forward": {"rev-vdW-DF2_zero_point_change_to_the_top_eV": -0.03, "rev-vdW-DF2_prefactor_over_the_top_at_300_°C_per_s": "3.6e+11", "log10_rate_constant_per_s": {"rev-vdW-DF2": [1.5, 3.2, 4.4], "r²SCAN+rVV10": [0.4, 2.3, 3.7], "optB88-vdW": [1.3, 3.1, 4.3], "RPBE": [-2.7, -0.2, 1.5], "range": [4.2, 3.4, 2.9], "range_without_RPBE": [1.1, 0.9, 0.7]}}, "backward": {"rev-vdW-DF2_zero_point_change_to_the_top_eV": -0.04, "rev-vdW-DF2_prefactor_over_the_top_at_300_°C_per_s": "7.1e+12", "log10_rate_constant_per_s": {"rev-vdW-DF2": [-1.0, 1.4, 3.2], "r²SCAN+rVV10": [-2.9, -0.1, 1.8], "optB88-vdW": [-1.2, 1.3, 3.1], "RPBE": [-2.3, 0.4, 2.2], "range": [1.9, 1.5, 1.4], "range_without_RPBE": [1.9, 1.5, 1.4]}}}, "in_rev-vdW-DF2": {"apart": {"BO*": "B to 2 Si and 1 Ti", "B*": "B to 3 Si and 2 Ti", "O*": "O to 1 Si and 1 Ti"}, "along_the_path": {"before": {"eV_against_the_top_on_the_structures_mesh": -0.6, "parting_B1–O2_Å": 1.43, "bonded": "B to 2 Si and 2 Ti; O to 1 Si and 1 Ti"}, "top": {"eV_against_the_top_on_the_structures_mesh": 0.0, "parting_B1–O2_Å": 2.06, "bonded": "B to 2 Si and 3 Ti; O to 1 Si and 1 Ti"}, "after": {"eV_against_the_top_on_the_structures_mesh": -0.65, "parting_B1–O2_Å": 3.44, "bonded": "B to 2 Si and 2 Ti; O to 1 Si and 1 Ti"}}, "at_the_top": {"bonds_to_the_slab_Å": {"B1–Si(s)": [1.95, 2.03], "B1–Ti(s)": [2.22, 2.46, 2.78], "O2–Si(s)": [1.67], "O2–Ti(s)": [2.02]}, "bader_charge_e": -2.62, "bader_charges_e": {"B1": -1.23, "O2": -1.39}, "work_function_eV": {"clean": 4.68, "with_it": 4.76}, "d_band_centre_of_the_bonded_atoms_when_clean_eV": 1.1, "largest_move_of_a_slab_atom_Å": 0.93, "wavenumbers_cm-1": "352i 274 363 392 590 675", "structure_Å": "B1 0.00 0.00 -0.09; O2 0.94 -1.63 0.75; Ti(s) -0.87 -0.54 -2.05; Ti(s) -0.86 2.51 -0.89; Ti(s) 2.01 -1.16 -0.91; Si(s) 1.37 1.35 -0.39; Si(s) -2.00 0.29 0.13; Si(s) 0.58 -3.16 0.19"}}, "notes_on_the_results": {"doubts": ["B* moves an atom of the slab by 1.21 Å, so it doesn't simply lie on the face as that was cut.", "The top moves an atom of the slab by 0.93 Å, so it doesn't simply lie on the face as that was cut."]}, "run_times": ["a search for a fragment's poses with the learned potential PET-MAD (74 atoms): 135 s on 16 vCPUs (AMD EPYC).", "a search for a step's saddles with the learned potential PET-MAD (74 atoms): 448 s on 16 vCPUs (Intel Xeon).", "rev-vdW-DF2 search for a saddle and its ends in our DFT code, with the learned potential PET-MAD choosing the steps, 2 runs (74 atoms): 383 to 686 s each on 16 vCPUs (AMD EPYC).", "rev-vdW-DF2 relaxation of a slab in our DFT code (72 atoms): 25 s on 16 vCPUs (AMD EPYC).", "rev-vdW-DF2 single point on a slab in our DFT code, with a search for lower electronic states, 3 runs (72 to 74 atoms): 15 to 250 s each on 16 vCPUs (AMD EPYC).", "r²SCAN+rVV10 single point on a slab in our DFT code, with a search for lower electronic states, 2 runs (72 to 74 atoms): 68 to 136 s each on 16 vCPUs (AMD EPYC, Intel Xeon).", "optB88-vdW single point on a slab in our DFT code, with a search for lower electronic states, 2 runs (72 to 74 atoms): 23 to 29 s each on 16 vCPUs (AMD EPYC).", "RPBE single point on a slab in our DFT code, with a search for lower electronic states, 2 runs (72 to 74 atoms): 31 to 59 s each on 16 vCPUs (AMD EPYC, Intel Xeon).", "searches for saddles and their ends with a learned potential, and not DFT (74 atoms): 13 s on one shared H100.", "rev-vdW-DF2 force constants of an adsorbate by finite differences in our DFT code (74 atoms): 380 s on 16 vCPUs (Intel Xeon)."]}